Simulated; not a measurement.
{"material": "amorphous SiO₂/largely crystalline HfO₂ with an oxide layer of 75% Ho and 25% Ce", "family": "dipole layers between amorphous silica and largely crystalline hafnia", "design": {"dopant": "Ho", "codopant": "Ce", "share": 25}, "added_cations_1e14_per_cm2": {"Ce": 1.81, "Ho": 5.44}, "method": "Learned potentials made this structure. NEP89 quenched the two films, and PET-MAD relaxed them, and then, with every mass set to 25 u, melted the middle of the stack at 5000 K, held it at 3200 K for 4.5 ps, cooled it to 1400 K in 9 ps and then to 100 K, and relaxed it. r²SCAN in our DFT code at 500 eV (PAW, Γ point, dipole correction) then relaxed it for up to 12 steps, towards 0.12 eV/Å. Atoms tagged 0 stayed where the potentials put them, and those tagged 2 moved as one body. The undoped stacks' and crystalline oxides' values were calculated beforehand in our DFT code, with the same PAW files. A threshold shift is the vacuum step of a blank, which is the same stack with a layer of HfO₂, less this stack's. The learned potential is poor for open 4f shells, so it melted Y in place of Ho, and only the DFT relaxation tells the two apart. There Ho is trivalent, with its 4f electrons held in the core, so their levels are left out of the gap.", "check_against_measurements": "This method missed its check: for six elements, differences between mean shifts were 0.32 V off, where 0.25 was allowed and predicting no change gives 0.44. That supports a large change's direction, and not its size. The other quantities are unchecked. No measured shift was compared for Ce. No measured shift was compared for Ho.", "limits": "There is no silicon channel, gate metal or fixed charge, and the layer was put at the interface by hand. The potentials have no explicit long-range electrostatics. PET-MAD's energies favour large dipoles more than r²SCAN's do, so it probably exaggerates differences between layers. The slab's free faces can set its gap. The melt's height is fixed by an assumed volume for each oxide, which the added thickness mostly repeats.", "note": "This is one small glass. Its step scatters from glass to glass by 0.6 to 1.2 V, depending on the layer, so only the mean of many is a prediction. A state's shares are as our DFT code divides it among the atoms, and another division would give other shares.", "caution": "Some of these results are doubtful; see the notes after them.", "zero_of_the_shifts": "The blank only adds HfO₂ to HfO₂, which should shift nothing, yet its vacuum step lies 0.26 ± 0.05 V from that of the stack with no layer, for an unknown cause. So the zero of these shifts is unsure by about that much, and those from the blank were mostly more negative than the measured ones.", "threshold_shift_of_all_cells_V": {"mean": -0.411, "standard_error": 0.067, "cells": 126, "mean_from_the_stack_with_no_layer": -0.133}, "r2SCAN": {"vacuum_step_hafnia_less_silica_eV": -1.562, "slab_gap_eV": 1.777, "highest_filled_state_shares": {"O": 0.94, "Si": 0.0, "Hf": 0.05, "Ho": 0.0, "Ce": 0.0}, "lowest_empty_state_shares": {"O": 0.04, "Si": 0.0, "Hf": 0.0, "Ho": 0.0, "Ce": 0.96}, "threshold_shift_V": 0.147, "largest_force_left_eV_per_angstrom": 0.827, "dopants": {"Ce": {"effective_coordination_number": 4.26, "oxygen_bond_angstrom": 2.22, "share_of_its_oxygens_on_Si": 0.8, "share_of_its_oxygens_on_Hf": 0.1}, "Ho": {"effective_coordination_number": 5.31, "oxygen_bond_angstrom": 2.26, "share_of_its_oxygens_on_Si": 0.59, "share_of_its_oxygens_on_Hf": 0.53}}, "Si_O_Si_bridges": 38, "oxygens_on_one_Si": 20, "O_O_bonds": 0}, "structure_from_the_learned_potentials": {"cell_angstrom": [10.5, 10.5, 29.0], "elements": "O O O O O Si Si O Si Si Si O Si Si O O O Si O Si Si O O Si Si Si O O O O O Si O O O O O O O O Si O O O Si O O O O O O O O Si O O O Si Si O Si Si Si O Si O Si O O O O O Hf O O O Hf O Hf O O O O O O O Hf O O O Hf Hf O O O O Hf O O O O O O Hf Hf O Hf O Hf O O Hf O O Hf Hf O O Hf O Hf O Hf O Hf O Hf O O Hf O Hf O O Hf O O O O O O O Hf Hf O O O O O O O O Ho Ho Ho O O O Ho Ho O O Ho Ce Ce", "tags": "101011000000111100101101001100010011001110100001010111001011010010110110211222221212112212212221212111111112222111222112211211122212121221211211111111111111111111111", "positions_angstrom": [[9.764, 7.6, 10.615], [6.463, 9.793, 5.189], [8.194, 10.307, 15.306], [7.145, 3.904, 5.57], [8.434, 6.026, 12.219], [9.342, 0.818, 8.94], [5.062, 9.721, 6.027], [4.737, 3.018, 6.113], [2.286, 0.317, 6.106], [1.471, 7.931, 7.375], [6.609, 5.971, 8.462], [3.157, 4.156, 7.843], [5.44, 5.583, 14.847], [9.112, 7.476, 12.107], [1.25, 8.178, 8.977], [6.843, 1.823, 16.813], [5.326, 6.929, 8.087], [5.747, 4.28, 6.304], [6.438, 4.24, 14.896], [3.699, 2.698, 7.302], [0.315, 8.757, 10.152], [8.016, 8.624, 12.374], [3.79, 0.089, 5.47], [6.801, 0.555, 15.799], [8.681, 3.822, 6.138], [6.807, 9.943, 8.456], [9.917, 10.043, 9.731], [4.42, 8.101, 11.41], [4.597, 8.189, 5.917], [6.177, 4.528, 7.855], [0.676, 4.201, 8.482], [3.866, 1.776, 10.032], [8.748, 3.639, 7.757], [8.982, 10.395, 5.25], [1.123, 9.206, 11.481], [6.759, 6.101, 10.055], [1.889, 9.407, 6.818], [8.011, 6.479, 7.741], [9.795, 2.178, 9.677], [7.706, 0.721, 8.947], [2.216, 4.068, 9.198], [4.516, 2.015, 8.522], [9.072, 2.644, 15.346], [9.978, 0.842, 7.466], [9.97, 1.032, 5.85], [5.452, 10.163, 7.566], [8.366, 7.775, 5.427], [2.386, 2.529, 9.812], [2.732, 6.909, 7.123], [10.378, 10.389, 13.568], [0.962, 0.732, 5.242], [3.944, 0.121, 10.249], [4.526, 2.474, 11.318], [0.725, 9.087, 13.069], [9.45, 2.54, 5.491], [2.49, 1.681, 6.98], [5.666, 10.218, 12.19], [7.912, 9.303, 5.768], [5.024, 9.516, 10.856], [6.258, 9.23, 9.794], [9.066, 6.73, 6.482], [7.706, 5.15, 11.076], [4.341, 6.862, 6.778], [4.889, 5.607, 5.873], [2.79, 1.231, 16.31], [9.337, 5.275, 5.8], [9.711, 3.673, 9.047], [1.533, 2.239, 15.974], [0.046, 7.358, 6.812], [2.786, 5.143, 10.259], [8.889, 4.514, 10.175], [7.828, 9.237, 7.402], [9.634, 9.383, 22.271], [3.864, 5.936, 20.096], [9.492, 0.468, 18.028], [0.247, 0.633, 21.992], [6.966, 7.632, 23.362], [5.814, 2.383, 23.801], [4.375, 2.381, 22.282], [3.006, 9.374, 23.744], [6.739, 5.848, 19.861], [0.562, 5.883, 23.807], [1.69, 2.162, 19.662], [5.815, 5.886, 23.801], [6.982, 9.484, 19.472], [9.325, 2.434, 20.222], [6.967, 4.133, 23.367], [3.005, 5.877, 23.755], [9.4, 9.332, 20.145], [0.248, 4.131, 21.995], [9.632, 2.383, 22.274], [2.764, 7.753, 19.715], [2.969, 0.631, 21.796], [5.495, 4.131, 21.986], [3.006, 2.373, 23.76], [4.029, 7.631, 18.143], [9.633, 5.883, 22.27], [4.198, 2.406, 20.126], [0.563, 2.38, 23.811], [1.127, 5.869, 16.135], [4.732, 0.583, 18.442], [4.156, 9.267, 20.122], [1.254, 7.44, 18.366], [5.353, 2.5, 18.207], [10.322, 5.842, 17.743], [6.105, 9.723, 16.468], [0.13, 9.298, 18.41], [5.496, 7.629, 21.976], [4.378, 5.879, 22.281], [2.972, 7.619, 21.796], [8.254, 2.386, 23.739], [7.969, 7.547, 19.644], [4.529, 5.519, 16.241], [0.318, 9.223, 16.387], [1.715, 7.628, 23.381], [1.713, 4.128, 23.387], [8.222, 4.133, 21.782], [1.639, 9.527, 19.798], [7.997, 3.937, 16.233], [8.222, 0.637, 21.782], [6.963, 0.633, 23.365], [8.799, 5.834, 16.204], [2.933, 0.634, 19.593], [8.254, 9.383, 23.732], [2.62, 3.856, 19.794], [1.424, 4.692, 18.436], [8.334, 0.745, 19.659], [2.97, 4.12, 21.803], [0.564, 9.38, 23.808], [4.379, 9.379, 22.273], [4.01, 4.137, 18.323], [1.715, 0.629, 23.383], [6.572, 4.251, 17.899], [0.25, 7.633, 21.987], [8.047, 4.076, 19.636], [5.815, 9.383, 23.795], [8.254, 5.887, 23.734], [6.447, 4.435, 11.735], [8.225, 7.631, 21.78], [6.934, 2.246, 19.521], [9.364, 5.901, 19.982], [5.493, 0.633, 21.98], [5.236, 5.855, 18.388], [5.395, 9.204, 18.31], [2.312, 0.283, 17.576], [3.968, 2.324, 16.614], [10.273, 7.726, 13.225], [3.208, 0.379, 15.02], [9.196, 4.095, 18.0], [6.596, 7.43, 17.897], [2.054, 8.702, 13.884], [4.498, 5.287, 13.523], [1.956, 7.874, 15.972], [4.504, 5.861, 11.377], [10.206, 0.859, 15.733], [9.208, 7.74, 18.024], [7.667, 2.019, 12.36], [6.352, 6.926, 14.791], [5.754, 2.841, 13.04], [7.834, 7.841, 16.033], [4.03, 8.198, 15.476], [6.07, 0.931, 14.402], [2.567, 4.238, 16.516], [7.982, 0.188, 12.834], [4.348, 9.37, 13.998]]}, "structure_after_r2SCAN": {"cell_angstrom": [10.5, 10.5, 29.0], "elements": "O O O O O Si Si O Si Si Si O Si Si O O O Si O Si Si O O Si Si Si O O O O O Si O O O O O O O O Si O O O Si O O O O O O O O Si O O O Si Si O Si Si Si O Si O Si O O O O O Hf O O O Hf O Hf O O O O O O O Hf O O O Hf Hf O O O O Hf O O O O O O Hf Hf O Hf O Hf O O Hf O O Hf Hf O O Hf O Hf O Hf O Hf O Hf O O Hf O Hf O O Hf O O O O O O O Hf Hf O O O O O O O O Ho Ho Ho O O O Ho Ho O O Ho Ce Ce", "tags": "101011000000111100101101001100010011001110100001010111001011010010110110211222221212112212212221212111111112222111222112211211122212121221211211111111111111111111111", "positions_angstrom": [[9.584, 7.798, 10.667], [6.463, 9.793, 5.189], [8.722, 9.966, 15.155], [7.145, 3.904, 5.57], [8.405, 6.041, 12.208], [9.35, 0.848, 8.945], [5.062, 9.721, 6.027], [4.737, 3.018, 6.113], [2.286, 0.317, 6.106], [1.471, 7.931, 7.375], [6.609, 5.971, 8.462], [3.157, 4.156, 7.843], [5.416, 5.314, 14.433], [9.105, 7.498, 12.198], [1.166, 8.154, 8.958], [7.19, 1.232, 16.788], [5.326, 6.929, 8.087], [5.747, 4.28, 6.304], [6.436, 3.996, 14.468], [3.699, 2.698, 7.302], [0.296, 8.77, 10.152], [8.076, 8.576, 12.872], [3.79, 0.089, 5.47], [7.312, 0.162, 15.578], [8.681, 3.822, 6.138], [6.807, 9.943, 8.456], [9.996, 10.155, 9.832], [4.54, 8.116, 11.488], [4.597, 8.189, 5.917], [6.177, 4.528, 7.855], [0.676, 4.201, 8.482], [3.797, 1.706, 9.967], [8.748, 3.639, 7.757], [8.982, 10.395, 5.25], [1.292, 9.018, 11.4], [6.734, 6.067, 10.063], [1.889, 9.407, 6.818], [8.011, 6.479, 7.741], [9.794, 2.212, 9.672], [7.719, 0.723, 8.922], [2.198, 4.033, 9.178], [4.516, 2.015, 8.522], [9.105, 2.098, 14.84], [9.978, 0.842, 7.466], [9.97, 1.032, 5.85], [5.452, 10.163, 7.566], [8.366, 7.775, 5.427], [2.334, 2.473, 9.749], [2.732, 6.909, 7.123], [10.876, 10.215, 13.543], [0.962, 0.732, 5.242], [3.883, 0.046, 10.145], [4.49, 2.418, 11.21], [1.049, 8.824, 13.005], [9.45, 2.54, 5.491], [2.49, 1.681, 6.98], [5.615, 10.369, 12.113], [7.912, 9.303, 5.768], [5.024, 9.545, 10.823], [6.269, 9.231, 9.793], [9.066, 6.73, 6.482], [7.712, 5.115, 11.071], [4.341, 6.862, 6.778], [4.889, 5.607, 5.873], [3.09, 1.136, 15.503], [9.337, 5.275, 5.8], [9.716, 3.698, 9.039], [1.839, 2.144, 15.122], [0.046, 7.358, 6.812], [2.793, 5.085, 10.237], [8.933, 4.574, 10.164], [7.828, 9.237, 7.402], [9.524, 8.949, 21.69], [3.79, 5.488, 19.571], [9.617, 0.083, 17.645], [0.136, 0.199, 21.411], [6.855, 7.199, 22.781], [5.704, 1.949, 23.221], [4.264, 1.947, 21.701], [2.896, 8.941, 23.163], [6.668, 5.445, 19.334], [0.452, 5.45, 23.226], [1.624, 1.728, 19.078], [5.704, 5.452, 23.221], [6.906, 9.076, 18.743], [9.235, 2.015, 19.633], [6.856, 3.7, 22.786], [2.894, 5.444, 23.174], [9.245, 8.864, 19.611], [0.137, 3.698, 21.414], [9.521, 1.95, 21.693], [2.7, 7.322, 19.204], [2.859, 0.198, 21.216], [5.384, 3.697, 21.405], [2.895, 1.94, 23.18], [3.86, 7.078, 17.606], [9.522, 5.45, 21.689], [4.112, 1.948, 19.528], [0.452, 1.947, 23.23], [1.186, 5.603, 15.653], [4.73, 0.156, 17.769], [4.088, 8.848, 19.488], [1.103, 6.913, 18.03], [5.362, 2.075, 17.744], [10.321, 5.416, 17.185], [6.508, 9.267, 15.884], [-0.005, 8.786, 17.954], [5.386, 7.196, 21.395], [4.267, 5.445, 21.7], [2.862, 7.185, 21.215], [8.143, 1.953, 23.158], [7.826, 7.183, 19.044], [4.518, 5.293, 15.811], [0.617, 8.885, 16.078], [1.604, 7.195, 22.8], [1.602, 3.694, 22.806], [8.112, 3.699, 21.202], [1.632, 9.156, 19.058], [8.062, 3.524, 15.708], [8.112, 0.203, 21.201], [6.853, 0.2, 22.784], [8.807, 5.392, 15.599], [2.904, 0.241, 18.895], [8.143, 8.95, 23.151], [2.542, 3.416, 19.205], [1.394, 4.216, 17.8], [8.165, 0.36, 19.04], [2.859, 3.687, 21.222], [0.453, 8.947, 23.228], [4.269, 8.946, 21.692], [3.977, 3.7, 17.778], [1.604, 0.195, 22.802], [6.582, 3.816, 17.34], [0.14, 7.2, 21.406], [8.026, 3.679, 19.084], [5.704, 8.949, 23.214], [8.144, 5.453, 23.153], [6.497, 4.278, 11.666], [8.114, 7.197, 21.199], [6.801, 1.93, 19.184], [9.282, 5.472, 19.399], [5.382, 0.199, 21.399], [5.197, 5.411, 17.9], [5.245, 8.717, 17.483], [2.378, 0.338, 16.771], [4.312, 2.139, 15.885], [10.445, 7.578, 13.15], [3.621, 0.307, 14.219], [9.208, 3.65, 17.42], [6.492, 6.975, 17.298], [2.402, 8.314, 13.716], [4.325, 5.112, 13.249], [2.199, 7.53, 15.762], [4.523, 5.758, 11.252], [10.653, 0.606, 15.657], [9.098, 7.301, 17.401], [7.848, 1.809, 11.944], [6.174, 6.754, 14.327], [5.916, 2.39, 12.724], [7.927, 7.471, 15.411], [4.142, 8.599, 15.735], [6.692, 0.781, 14.218], [2.653, 4.013, 15.916], [8.653, 0.314, 12.896], [4.797, 9.095, 13.797]]}, "notes_on_the_results": {"known_limit": "Where our DFT code holds a lanthanide's 4f shell in the core, it uses pslibrary's PAW files with an added f projector. That projector was set by agreement with VASP, so a repeat in VASP isn't wholly independent. "}, "run_times": ["melt and quench of 2 cells with the learned potential PET-MAD, 64 runs (165 atoms): 2,097 to 5,542 s each on 4 vCPUs (AMD EPYC, Intel Xeon).", "r²SCAN relaxation in our DFT code, 128 runs (165 atoms): 341 to 6,477 s each on 16 vCPUs (AMD EPYC, Intel Xeon).", "HSE06 single point in our DFT code, 4 runs (165 atoms): 601 to 777 s each on 16 vCPUs (AMD EPYC)."]}